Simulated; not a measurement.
{"formula": "Sr2Pd3Sb2As", "space_group": "Immm", "property": "plasma frequency and Fermi velocity", "method": {"name": "r²SCAN", "program": "The DFT code and BoltzTraP2 26.3.1", "known_error": "In our tests on 28 metals, its plasma frequencies missed the measured ones by 13% in the median and were mostly too high, most of all in the magnets Fe and FeSn, at 1.7 and 2.6 times the measured."}, "notes": ["BoltzTraP2 interpolated the bands from 282 irreducible k-points. The sums over the Fermi surface are at 300 K, without spin–orbit coupling. The plasma frequency is Drude's, unscreened. All electrons are taken to have one mean free path λ, which isn't calculated. Correlations that make electrons heavier are left out."], "structure": {"cell": {"a": 4.528, "b": 4.508, "c": 37.097}, "sites": [["Sr", "4i", 0, 0, 0.1746], ["Sr", "4j", 0.5, 0, 0.0733], ["Pd", "2a", 0, 0, 0], ["Pd", "2c", 0.5, 0.5, 0], ["Pd", "4j", 0.5, 0, 0.2508], ["Pd", "4j", 0.5, 0, 0.3876], ["Sb", "4i", 0, 0, 0.2876], ["Sb", "4j", 0.5, 0, 0.4587], ["As", "4i", 0, 0, 0.3613]], "relaxed_in": "r²SCAN", "starting_structure": "a calculated one, made by putting other elements into a structure from the Materials Project or the Crystallography Open Database and relaxing it with the learned potential PET-OMat"}, "values": {"plasma_frequency_eV": 3.36, "rms_fermi_velocity_1e5_m_per_s": 5.83, "resistivity_times_mean_free_path_1e-16_ohm_m2": 28.3, "lowest_plasma_frequency_eV": 3.03, "highest_plasma_frequency_eV": 3.65, "resistivity_times_mean_free_path_along_best_axis_1e-16_ohm_m2": 23.3, "resistivity_times_mean_free_path_along_worst_axis_1e-16_ohm_m2": 41.0}, "ground_state": {"method": "r²SCAN", "program": "dft", "energy_above_hull_meV_per_atom": 1, "magnetic_order": "none"}, "notes_on_the_results": {"notes": ["The plasma frequency is 3.65 eV along a, 3.39 along b and 3.03 along c, with a root mean square of 3.36. On their own k-mesh, these sums have 0.30 states per eV and atom at the Fermi level.", "The resistivity times λ is 23.3 × 10⁻¹⁶ Ω m² along a, 25.9 along b and 41.0 along c, with a harmonic mean of 28.3."]}, "run_times": {"this_property": ["r²SCAN single point with band energies, 5 runs (16 atoms, 144 k-points): from 17 s (bands at 44 k-points) to 71 s (bands at 320 k-points) on 16 vCPUs (AMD EPYC), summing to 3.8 min.", "BoltzTraP2, band interpolation and Boltzmann transport, 3 runs (16 atoms): from 4 s (6 bands, 44 irreducible k-points) to 5 s (7 bands, 282 irreducible k-points) on 4 vCPUs (Intel Xeon), summing to 14 s.", "Together these used 62 vCPU-minutes."]}}